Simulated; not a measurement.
{"formula": "Pd4P", "space_group": "I4_1/a", "property": "Bader charges", "method": {"name": "r²SCAN, with Bader's analysis of the density", "program": "our DFT code", "known_error": "In our tests on over 100 crystals, our DFT code's and VASP's mean charges of an element differed by 0.01 e in the median, and by about 0.3 e at most, in perchlorates, where our DFT code's match a calculation with all the electrons."}, "notes": ["A Bader charge is not an oxidation state: in a salt it's usually smaller, and in an alloy it also counts how the atoms share the space.", "Our own script averages the atoms' charges, and gives any maximum of the density on a bond between two like atoms of a non-metal or metalloid to those atoms.", "Electrons between the atoms, as in an electride, count as an atom's unless the density has a maximum there."], "values": {"mean_charges_e": {"Pd": -0.04, "P": 0.17}, "mean_basin_volumes_Å3": {"Pd": 15.7, "P": 11.4}}, "structure": {"origin_choice": 2, "cell": {"a": 5.145, "c": 11.197}, "sites": [["Pd", "16f", 0.1607, 0.0038, 0.2967], ["P", "4a", 0, 0.25, 0.125]], "relaxed_in": "r²SCAN", "starting_structure": "a calculated one from the Alexandria database"}, "ground_state": {"method": "r²SCAN", "program": "our DFT code", "energy_above_hull_meV_per_atom": 14, "magnetic_order": "none"}, "run_times": {"this_property": ["Our DFT code, r²SCAN single point with Bader charges (10 atoms, 600 k-points): 34 s on 4 vCPUs (AMD EPYC)."]}}